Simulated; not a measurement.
{"formula": "Ba2ZnSn", "space_group": "P2_1/m", "property": "optical response and colour of a metal", "method": {"name": "r²SCAN", "program": "dft", "known_error": "In our tests on 21 metals, its reflectance near 633 nm missed the measured one by 4 percentage points in the median, but by 19 to 28 in copper, TiN and AuAl₂, and in an earlier test by 38 in VN."}, "notes": ["The spectrum is that of independent particles, without local fields or spin–orbit coupling. The free electrons' damping isn't calculated, but taken as 0.1 eV. The transitions between bands are smeared by 0.1 eV, and their lifetimes, which would smooth peaks and dips, are left out.", "A reflectance is a flat surface's at normal incidence, and the colour is that of its mirror reflection in daylight. They and ε are means over polarisations. The film is free-standing and has that mean ε, and the sunlight is AM1.5G. The sphere is far smaller than the wavelength, and a value for a range is a mean over photon energy. The dip is the lowest clear local minimum from 390 to 750 nm, and its place is only rough."], "caution": "The crystal's structure or ground state is in some doubt; see the notes after the results.", "structure": {"cell": {"a": 7.096, "b": 4.823, "c": 9.502, "beta": 109.67}, "sites": [["Ba", "2e", 0.2117, 0.25, 0.4178], ["Ba", "2e", 0.2232, 0.25, 0.9397], ["Zn", "2e", 0.6145, 0.25, 0.778], ["Sn", "2e", 0.6388, 0.25, 0.2858]], "relaxed_in": "r²SCAN", "starting_structure": "a calculated one from the Alexandria database"}, "values": {"unscreened_plasma_energy_of_free_electrons_eV": null, "polarisation_of_plasmon_and_onset": "none, as they are those of the mean ε", "lowest_plasmon_eV": null, "interband_onset_eV": null, "reflectance_percent": {"450 nm": 43, "550 nm": 42, "633 nm": 43, "650 nm": 43}, "permittivity_at_633_nm": {"ε1": 2.9, "ε2": 13}, "dip_in_reflectance": {"wavelength_nm": 570, "reflectance_percent": 41}, "interband_ε2": {"0.5 eV": 17, "0.75 eV": 14, "1 eV": 19, "1.25 eV": 21, "1.5 eV": 18, "2 eV": 13, "3 eV": 8.6, "5 eV": 4.6}, "colour_CIELAB": {"L*": 71, "a*": -2, "b*": -1, "C*": 2}, "sunlight_absorbed_by_an_opaque_piece_percent": 55, "daylight_through_a_10_nm_film_percent": 34, "width_of_hyperbolic_range_eV": 0.0, "absorption_of_a_small_sphere_in_water_um2_per_um3": {"400 to 700 nm": 21, "700 to 1350 nm": 5.7}, "mean_interband_ε2_from_800_to_2500_nm": 18}, "ground_state": {"method": "r²SCAN", "program": "dft", "energy_above_hull_meV_per_atom": 86, "magnetic_order": "none"}, "notes_on_the_results": {"notes": ["In this method it is a semimetal, whose few free carriers depend on how the Fermi level is smeared. Their plasma energy comes out about 0.8 eV (1.1 nearly perpendicular to the ab plane, 0.7 at 7° from a and 0.6 along b), which is too rough to count as a value, and the plasmon gets none either.", "Up to 8 eV, the mean ε₂ of the transitions between bands has a local peak of 21 at 1.3 eV. It is already over 1 at 0.3 eV, the lowest energy that is looked at, so no onset is given.", "At 633 nm, depending on the polarisation, the reflectance runs from 41 to 44%, a contrast of 3 points.", "The absorption of a small sphere of it in water has no strong, clear peak between 0.5 and 5 eV, but rises to 110 μm² per μm³ by 5 eV. The sphere's plasmon needs ε₁ near −3.5 and a small ε₂.", "From 2.80 eV to 4.67 eV, ε₁ is negative for one polarisation and positive for another, and that is the widest of several such stretches. But to count as hyperbolic it has to be larger in size than ε₂ in both, and no such range is 0.05 eV wide. Within that stretch it comes nearest at 3.56 eV, where ε is −3.6 + 6.6i along b and 2.5 + 5.5i at 6° from c.", "The remaining notes are on the crystal's structure and ground state.", "The ground state's bands, in r²SCAN, touch or overlap only slightly, and that functional can close a real gap."]}, "run_times": {"this_property": ["r²SCAN single point with independent-particle optics (8 atoms, 200 k-points, 100-point k-mesh for the optics, 147 bands, k·p interpolation between the k-points): 2.8 min on 4 vCPUs (Intel Xeon)."]}}